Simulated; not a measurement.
{"formula": "CuV4O11", "space_group": "Cm", "property": "surface energy and band edges", "of": {"face": "(1 1 1)", "terminations": ["O, with O at 0.29 Å and VO2 at 0.75 Å beneath it as cut", "O, with O at 0.40 Å and O at 0.53 Å beneath it as cut"]}, "method": {"name": "r²SCAN on a slab", "program": "dft"}, "notes": ["Those differ slightly, which adds to the error of any difference between the runs, and can by itself fail a check.", "The cut breaks 8.1 V–O (1.84 to 2.02 Å) and 3.3 Cu–O (2.11 to 2.33 Å) bonds per nm², for the two new faces together.", "The slab's two sides differ, so its energy and stress are their means, and any pair of numbers is in the order of the terminations.", "The slab is bare and stoichiometric. A learned potential (PET-OMat) chose its cut and starting positions, from which r²SCAN relaxed it, with its middle held.", "The remaining notes are on the crystal's structure and ground state.", "r²SCAN can choose the wrong magnetic order, or give one to a crystal that really has none."], "caution": "Some of these results are doubtful; see the notes after them.", "values": {"mean_surface_energy_J_per_m2": null, "ionisation_energy_eV": null, "electron_affinity_eV": null}, "structure": {"cell": {"a": 15.098, "b": 3.519, "c": 7.192, "beta": 105.97}, "sites": [["Cu", "2a", 0, 0, 0], ["V", "2a", 0.1112, 0, 0.667], ["V", "2a", 0.3372, 0, 0.6906], ["V", "2a", 0.6725, 0, 0.3565], ["V", "2a", 0.8771, 0, 0.3373], ["O", "2a", 0.0049, 0, 0.5219], ["O", "2a", 0.0957, 0, 0.8857], ["O", "2a", 0.1893, 0, 0.4347], ["O", "2a", 0.2622, 0, 0.8146], ["O", "2a", 0.3767, 0, 0.4111], ["O", "2a", 0.4421, 0, 0.8529], ["O", "2a", 0.5734, 0, 0.1948], ["O", "2a", 0.6391, 0, 0.6125], ["O", "2a", 0.7538, 0, 0.2234], ["O", "2a", 0.828, 0, 0.601], ["O", "2a", 0.9155, 0, 0.147]], "relaxed_in": "r²SCAN", "starting_structure": "a calculated one from the Materials Project", "slab": {"atoms": 96, "thickness_A": 17.9, "surface_cell": {"a": 7.75, "b": 8.01, "gamma": 81.9}}}, "ground_state": {"method": "r²SCAN", "program": "dft", "energy_above_hull_meV_per_atom": 35, "magnetic_order": "ferromagnetic", "kind_of_order_is_decided_in_this_method": false}, "notes_on_the_results": {"notes": ["The slab, or the cell that it's set against, may not have kept the crystal's state of spins and orbitals, since the slab has under a quarter of that cell's gap. So its figures are unreliable, and none is given as a value.", "The remaining notes are on the crystal's structure and ground state.", "The magnetic order is undecided, since the lowest states are too close to rank with confidence.", "Without a U, the gap in r²SCAN of a compound with moments on an open d shell can be several times too narrow."], "on_the_method": {"known_error": "None applies, since it gives no value."}}, "run_times": {"this_property": ["The learned potential PET-OMat, first guess at the structure, which DFT may not use (16 atoms): 17 s on 4 vCPUs (Intel Xeon).", "The learned potential PET-OMat, screening and relaxations of candidate slabs, 5 runs: from 2.1 min (at most 96 atoms, 1 face) to 10 min (at most 96 atoms, 13 faces) on 16 vCPUs, summing to 24 min.", "r²SCAN single point, 17 runs (spin-polarised): from 22 s (16 atoms, 160 k-points) to 14 min (96 atoms, 49 k-points, cell with vacuum) on 16 vCPUs (AMD EPYC), summing to 58 min.", "r²SCAN single point, 3 runs (16 atoms, spin-polarised): from 34 s (72 k-points) to 46 s (81 k-points) on 4 vCPUs (AMD EPYC), summing to 2.0 min.", "r²SCAN single point, 3 runs (96 atoms, 49 k-points, spin-polarised, cell with vacuum): 8.4 to 10 min each on 32 vCPUs (AMD EPYC), summing to 28 min.", "r²SCAN relaxation in a fixed cell, 8 runs (spin-polarised, cell with vacuum): from 2.0 min (64 atoms, 6 k-points, 10 steps) to 25 min (96 atoms, 25 k-points, 12 steps) on 16 vCPUs (AMD EPYC), summing to 83 min.", "r²SCAN single point with band energies, 2 runs (spin-polarised, cell with vacuum): 10 min (144 atoms, 8 k-points, bands at 17 k-points) and 16 min (96 atoms, 49 k-points, bands at 20 k-points) on 16 vCPUs (AMD EPYC).", "r²SCAN single point with band energies (16 atoms, 36 k-points, bands at 1 k-point, spin-polarised): 19 s on 4 vCPUs (AMD EPYC).", "HSE06 single point with band energies (16 atoms, 36 k-points, bands at 2 k-points, spin-polarised): 66 s on 16 vCPUs (AMD EPYC).", "HSE06 single point, unfinished, 2 runs (64 atoms, 9 k-points, spin-polarised, cell with vacuum): 6.2 h each on 16 vCPUs (AMD EPYC).", "HSE06 single point, unfinished (96 atoms, 6 k-points, spin-polarised, cell with vacuum): 5.0 h on 32 vCPUs (AMD EPYC).", "r²SCAN single point (80 atoms, 12 k-points, spin-polarised, cell with vacuum): 18 min on 16 vCPUs (AMD EPYC).", "r²SCAN single point (80 atoms, 80 k-points, spin-polarised, cell with vacuum): 50 min on 32 vCPUs (AMD EPYC).", "Together these used 457 vCPU-hours.", "These runs were for 5 cuts of its faces together."]}}